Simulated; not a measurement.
{"formula": "Sc5Mg4Zr", "space_group": "P4/mmm", "property": "Bader charges", "method": {"name": "r²SCAN, with Bader's analysis of the density", "program": "our DFT code", "known_error": "In our tests on over 100 crystals, our DFT code's and VASP's mean charges of an element differed by 0.01 e in the median, and by about 0.3 e at most, in perchlorates, where our DFT code's match a calculation with all the electrons."}, "notes": ["Sites are numbered by element in the order of the structure's list, and are given only where an element's atoms differ by 0.05 e or more.", "A Bader charge is not an oxidation state: in a salt it's usually smaller, and in an alloy it also counts how the atoms share the space.", "Our own script averages the atoms' charges, and gives any maximum of the density on a bond between two like atoms of a non-metal or metalloid to those atoms.", "Electrons between the atoms, as in an electride, count as an atom's unless the density has a maximum there."], "caution": "The crystal's structure or ground state is in some doubt; see the notes after the results.", "structure": {"cell": {"a": 3.4, "c": 20.291}, "sites": [["Sc", "1a", 0, 0, 0], ["Sc", "2g", 0, 0, 0.1945], ["Sc", "2g", 0, 0, 0.3972], ["Mg", "2h", 0.5, 0.5, 0.0974], ["Mg", "2h", 0.5, 0.5, 0.2941], ["Zr", "1d", 0.5, 0.5, 0.5]], "relaxed_in": "r²SCAN", "starting_structure": "a calculated one from the Alexandria database"}, "values": {"mean_charges_e": {"Sc": 0.9, "Mg": -0.77, "Zr": -1.42}, "charges_of_unlike_sites_e": {"Sc1": 0.85, "Sc2": 0.84, "Sc3": 0.99, "Mg1": -0.85, "Mg2": -0.7}, "mean_basin_volumes_Å3": {"Sc": 17.9, "Mg": 27.2, "Zr": 36.4}}, "ground_state": {"method": "r²SCAN", "program": "our DFT code", "energy_above_hull_meV_per_atom": 17, "magnetic_order": "antiferromagnetic", "kind_of_order_is_decided_in_this_method": false}, "notes_on_the_results": {"notes": ["The remaining notes are on the crystal's structure and ground state.", "The magnetic order is undecided, since the lowest states are too close to rank with confidence. Only some starts reach its moments, and DFT often gives such a metal moments that the real one lacks, so this one's may not be real."]}, "run_times": {"this_property": ["Our DFT code, r²SCAN single point with Bader charges (20 atoms, 242 k-points, spin-polarised): 70 s on 16 vCPUs (AMD EPYC)."]}}